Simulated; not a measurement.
{"material": "amorphous SiO₂/largely crystalline HfO₂ with an oxide layer of 50% B and 50% Ba, at 10.9×10¹⁴ cations/cm²", "family": "thinner and thicker dipole layers between amorphous silica and largely crystalline hafnia", "design": {"dopant": "B", "codopant": "Ba", "share": 50, "cations": 12}, "added_cations_1e14_per_cm2": {"B": 5.44, "Ba": 5.44}, "method": "Learned potentials made this structure. NEP89 quenched the two films, and PET-MAD relaxed them, and then, with every mass set to 25 u, melted the middle of the stack at 5000 K, held it at 3200 K for 4.5 ps, cooled it to 1400 K in 9 ps and then to 100 K, and relaxed it. r²SCAN at 500 eV (PAW, Γ point, dipole correction) then relaxed it for up to 12 steps, towards 0.12 eV/Å. Atoms tagged 0 stayed where the potentials put them, and those tagged 2 moved as one body. The undoped stacks' and crystalline oxides' values were calculated beforehand in the DFT code, with the same PAW files. A threshold shift is the vacuum step of a blank, which is the same stack with a layer of HfO₂, less this stack's. The blank's layer has as many cations as this one. What HSE06 adds to the blank is taken from a blank with eight. No cell was tested for whether bonds still join the silica to the hafnia.", "check_against_measurements": "At this dose the method failed its check. With La, Al and Y, mean shifts from the blank were 0.37 V off, where predicting no shift gives 0.29, though the three came out in the measured order. From the stack with no layer, which wasn't the check's zero, they were 0.20 V off. The measured values were interpolated or scaled from other doses, and the other elements and quantities are unchecked at this one. No measured shift was compared for B. No measured shift was compared for Ba.", "limits": "There is no silicon channel, gate metal or fixed charge, and the layer was put at the interface by hand. The potentials have no explicit long-range electrostatics. PET-MAD's energies favour large dipoles more than r²SCAN's do, so it probably exaggerates differences between layers. The slab's free faces can set its gap. The melt's height is fixed by an assumed volume for each oxide, which the added thickness mostly repeats.", "note": "This is one small glass. Its step scatters from glass to glass by 0.6 to 1.2 V, depending on the layer, so only the mean of many is a prediction. A state's shares are as the DFT code divides it among the atoms, and another division would give other shares.", "zero_of_the_shifts": "The blank only adds HfO₂ to HfO₂, which should shift nothing, yet its vacuum step lies 0.41 ± 0.05 V from that of the stack with no layer, for an unknown cause. So the zero of these shifts is unsure by about that much, and those from the blank were mostly more negative than the measured ones.", "threshold_shift_of_all_cells_V": {"mean": -1.171, "standard_error": 0.091, "cells": 126, "mean_from_the_stack_with_no_layer": -0.758}, "r2SCAN": {"vacuum_step_hafnia_less_silica_eV": -1.415, "slab_gap_eV": 3.744, "highest_filled_state_shares": {"O": 0.94, "Si": 0.0, "Hf": 0.01, "Ba": 0.03, "B": 0.02}, "lowest_empty_state_shares": {"O": 0.41, "Si": 0.0, "Hf": 0.58, "Ba": 0.0, "B": 0.01}, "threshold_shift_V": -0.241, "largest_force_left_eV_per_angstrom": 1.771, "dopants": {"B": {"effective_coordination_number": 3.08, "oxygen_bond_angstrom": 1.399, "share_of_its_oxygens_on_Si": 0.05, "share_of_its_oxygens_on_Hf": 0.74}, "Ba": {"effective_coordination_number": 5.55, "oxygen_bond_angstrom": 2.691, "share_of_its_oxygens_on_Si": 0.35, "share_of_its_oxygens_on_Hf": 0.5}}, "Si_O_Si_bridges": 47, "oxygens_on_one_Si": 3, "O_O_bonds": 0}, "structure_from_the_learned_potentials": {"cell_angstrom": [10.5, 10.5, 31.0], "elements": "O O O O O O O O Si O Si O O O Si O Si O O Si O Si O O Si Si Si O O O Si O O O Si O Si O O O Si O O O O O O O O Si Si Si Si O Si O O O O Si O O Si O Si O Si O O O Si Si Hf O O Hf Hf O O O O Hf O O O O O Hf O Hf O O O O Hf O O Hf O Hf O Hf O O O O O O Hf O O O O Hf Hf Hf O Hf O O Hf O O O Hf O Hf O O O Hf Hf O O Hf O Hf O O O Hf O Hf O Ba B O Ba O B O Ba O O O B O O O B Ba B Ba O O O O O Ba B O", "tags": "001010101101101100101000000111100101010101101000101000101111001110101011212122221212212111121121211212122211222212112122112122122122112111121211111111111111111111111111111", "positions_angstrom": [[5.346, 7.885, 5.786], [6.791, 5.822, 6.187], [6.931, 10.455, 10.85], [0.037, 2.566, 7.002], [9.688, 7.925, 12.148], [3.437, 4.273, 8.421], [9.637, 5.606, 13.311], [1.665, 0.792, 6.034], [6.248, 10.415, 12.365], [8.987, 1.496, 10.308], [1.586, 2.216, 6.796], [7.032, 4.962, 9.978], [1.347, 9.106, 11.109], [2.336, 8.826, 7.533], [8.133, 0.214, 9.765], [1.861, 3.668, 10.187], [7.77, 0.373, 6.635], [4.191, 5.452, 6.163], [7.794, 4.488, 12.432], [1.474, 7.513, 8.009], [5.547, 3.553, 11.815], [8.383, 5.905, 6.456], [7.542, 0.557, 8.231], [5.347, 9.317, 7.983], [9.937, 8.491, 6.246], [5.214, 8.133, 9.098], [2.143, 9.734, 6.172], [0.732, 4.166, 12.407], [5.632, 8.863, 12.679], [6.068, 7.818, 10.396], [10.21, 9.206, 11.328], [5.153, 6.782, 8.182], [8.458, 3.424, 8.322], [3.089, 2.88, 12.436], [2.932, 2.97, 9.236], [4.984, 0.981, 12.256], [5.375, 6.476, 6.585], [7.123, 0.275, 13.637], [8.534, 5.994, 8.082], [3.552, 7.416, 11.75], [9.028, 3.075, 6.824], [9.301, 2.697, 12.591], [9.528, 4.718, 10.497], [8.937, 9.77, 6.336], [1.762, 7.164, 9.569], [9.098, 7.178, 5.71], [3.725, 9.862, 5.731], [1.899, 6.135, 7.23], [1.284, 7.157, 13.756], [8.52, 4.809, 9.192], [5.197, 7.564, 11.778], [2.922, 4.879, 6.99], [5.168, 9.394, 6.354], [10.449, 7.977, 7.701], [9.852, 1.487, 11.685], [0.84, 8.941, 5.468], [5.787, 6.121, 12.216], [0.945, 1.683, 11.487], [9.264, 9.494, 9.992], [1.661, 3.115, 11.67], [6.382, 10.398, 5.921], [2.355, 1.893, 8.183], [2.577, 8.124, 10.61], [4.076, 2.22, 10.094], [6.537, 4.824, 11.517], [8.192, 1.866, 6.127], [4.456, 2.379, 11.659], [2.261, 3.598, 6.199], [3.8, 8.741, 9.739], [8.988, 4.465, 5.972], [9.492, 4.399, 12.173], [10.254, 7.104, 13.46], [3.956, 2.456, 25.107], [7.074, 9.397, 19.68], [2.667, 4.209, 25.477], [5.882, 7.725, 19.864], [1.291, 4.208, 24.008], [0.169, 9.458, 23.711], [7.948, 5.951, 23.517], [7.943, 9.453, 23.516], [1.358, 4.364, 21.814], [3.953, 9.456, 25.108], [4.587, 3.164, 16.111], [5.422, 5.957, 23.71], [5.107, 7.706, 25.528], [6.872, 4.205, 21.804], [2.695, 9.456, 23.525], [5.346, 4.289, 20.39], [4.166, 0.898, 21.408], [0.003, 0.908, 20.347], [9.238, 0.642, 21.881], [7.913, 7.705, 25.469], [5.877, 7.136, 17.922], [1.665, 9.543, 17.388], [1.29, 7.709, 24.009], [6.741, 7.808, 21.804], [2.662, 0.706, 25.479], [2.868, 9.622, 21.3], [8.409, 9.611, 16.803], [3.959, 5.956, 25.105], [0.74, 2.852, 20.231], [6.542, 4.208, 24.002], [3.861, 4.145, 21.77], [10.354, 7.709, 25.532], [5.109, 4.207, 25.53], [2.665, 7.709, 25.481], [10.01, 3.071, 15.619], [9.418, 3.744, 21.694], [9.202, 9.456, 25.1], [2.699, 5.96, 23.524], [0.171, 2.458, 23.711], [5.418, 9.458, 23.712], [4.678, 6.187, 20.578], [9.203, 2.457, 25.101], [8.003, 0.308, 18.27], [4.681, 2.238, 17.888], [5.105, 0.707, 25.532], [2.635, 2.63, 21.253], [7.912, 0.709, 25.465], [10.352, 0.707, 25.529], [7.152, 5.325, 17.618], [9.297, 7.605, 21.347], [7.914, 4.21, 25.478], [5.718, 4.055, 18.43], [6.535, 0.708, 24.0], [7.945, 2.465, 23.517], [8.248, 9.277, 21.376], [0.174, 5.959, 23.716], [10.356, 4.206, 25.531], [1.532, 0.774, 21.855], [1.288, 0.708, 24.007], [9.203, 5.955, 25.103], [2.203, 6.194, 19.433], [7.324, 5.857, 19.748], [6.537, 7.708, 23.999], [4.182, 8.784, 20.118], [2.738, 6.001, 21.244], [9.36, 1.542, 17.262], [1.93, 7.849, 21.753], [2.697, 2.454, 23.525], [8.522, 5.732, 21.382], [5.419, 2.458, 23.712], [7.939, 2.324, 21.433], [9.545, 9.83, 19.614], [1.469, 4.762, 14.899], [9.328, 2.848, 16.77], [10.19, 5.253, 20.251], [7.347, 2.807, 14.578], [3.677, 2.982, 19.566], [9.62, 6.925, 16.047], [3.239, 0.815, 17.798], [6.848, 8.343, 15.406], [9.865, 10.483, 12.336], [8.399, 3.776, 17.255], [9.387, 7.651, 14.811], [0.129, 4.068, 20.91], [8.704, 1.823, 19.704], [6.564, 0.571, 21.887], [1.876, 10.435, 19.593], [4.805, 4.549, 15.943], [10.451, 10.383, 15.54], [5.489, 1.173, 21.224], [0.009, 7.48, 18.947], [5.981, 2.197, 20.455], [6.142, 4.973, 15.868], [0.35, 6.636, 16.471], [8.48, 6.656, 16.772], [6.258, 1.089, 17.696], [3.195, 7.272, 17.403], [2.281, 10.43, 18.193], [3.794, 5.414, 15.843]]}, "structure_after_r2SCAN": {"cell_angstrom": [10.5, 10.5, 31.0], "elements": "O O O O O O O O Si O Si O O O Si O Si O O Si O Si O O Si Si Si O O O Si O O O Si O Si O O O Si O O O O O O O O Si Si Si Si O Si O O O O Si O O Si O Si O Si O O O Si Si Hf O O Hf Hf O O O O Hf O O O O O Hf O Hf O O O O Hf O O Hf O Hf O Hf O O O O O O Hf O O O O Hf Hf Hf O Hf O O Hf O O O Hf O Hf O O O Hf Hf O O Hf O Hf O O O Hf O Hf O Ba B O Ba O B O Ba O O O B O O O B Ba B Ba O O O O O Ba B O", "tags": "001010101101101100101000000111100101010101101000101000101111001110101011212122221212212111121121211212122211222212112122112122122122112111121211111111111111111111111111111", "positions_angstrom": [[5.346, 7.885, 5.786], [6.791, 5.822, 6.187], [6.949, 10.511, 10.788], [0.037, 2.566, 7.002], [9.615, 7.925, 11.721], [3.437, 4.273, 8.421], [9.515, 5.716, 13.094], [1.665, 0.792, 6.034], [6.303, 10.536, 12.294], [8.955, 1.593, 10.347], [1.586, 2.216, 6.796], [7.052, 5.017, 9.979], [1.402, 9.187, 10.991], [2.336, 8.826, 7.533], [8.157, 0.303, 9.729], [1.85, 3.661, 10.18], [7.77, 0.373, 6.635], [4.191, 5.452, 6.163], [7.785, 4.268, 12.371], [1.474, 7.513, 8.009], [5.385, 3.794, 11.736], [8.383, 5.905, 6.456], [7.542, 0.557, 8.231], [5.347, 9.317, 7.983], [9.937, 8.491, 6.246], [5.214, 8.133, 9.098], [2.143, 9.734, 6.172], [0.701, 4.172, 12.393], [5.698, 8.996, 12.622], [6.148, 7.881, 10.352], [10.262, 9.261, 11.116], [5.153, 6.782, 8.182], [8.458, 3.424, 8.322], [3.063, 2.916, 12.452], [2.932, 2.97, 9.236], [5.076, 1.149, 12.283], [5.375, 6.476, 6.585], [7.249, 0.387, 13.514], [8.534, 5.994, 8.082], [3.712, 7.409, 11.755], [9.028, 3.075, 6.824], [9.402, 2.634, 12.71], [9.537, 4.653, 10.472], [8.937, 9.77, 6.336], [1.758, 7.136, 9.576], [9.098, 7.178, 5.71], [3.725, 9.862, 5.731], [1.899, 6.135, 7.23], [1.414, 6.966, 12.648], [8.52, 4.809, 9.192], [5.341, 7.642, 11.764], [2.922, 4.879, 6.99], [5.168, 9.394, 6.354], [10.449, 7.977, 7.701], [9.857, 1.482, 11.684], [0.84, 8.941, 5.468], [6.032, 6.254, 12.255], [0.954, 1.681, 11.489], [9.35, 9.659, 9.804], [1.636, 3.131, 11.665], [6.382, 10.398, 5.921], [2.355, 1.893, 8.183], [2.584, 8.044, 10.672], [4.058, 2.218, 10.111], [6.579, 4.88, 11.521], [8.192, 1.866, 6.127], [4.449, 2.492, 11.656], [2.261, 3.598, 6.199], [3.789, 8.669, 9.741], [8.988, 4.465, 5.972], [9.49, 4.354, 12.15], [10.365, 7.084, 12.911], [4.608, 3.065, 24.615], [7.68, 10.013, 19.224], [3.32, 4.818, 24.985], [6.524, 8.324, 19.383], [1.943, 4.817, 23.515], [0.821, 10.067, 23.219], [8.601, 6.56, 23.024], [8.595, 10.062, 23.024], [1.993, 4.972, 21.316], [4.605, 10.065, 24.616], [5.176, 3.825, 15.715], [6.074, 6.566, 23.217], [5.759, 8.315, 25.036], [7.524, 4.813, 21.319], [3.347, 10.065, 23.032], [5.987, 4.912, 19.939], [4.815, 1.49, 20.921], [0.65, 1.494, 19.877], [9.885, 1.256, 21.399], [8.565, 8.314, 24.977], [6.56, 7.734, 17.462], [2.294, 10.181, 16.878], [1.942, 8.318, 23.517], [7.389, 8.404, 21.319], [3.314, 1.315, 24.987], [3.511, 10.221, 20.805], [9.002, 10.064, 16.367], [4.611, 6.565, 24.613], [1.38, 3.444, 19.751], [7.194, 4.817, 23.51], [4.504, 4.754, 21.307], [11.006, 8.318, 25.04], [5.761, 4.816, 25.038], [3.317, 8.318, 24.988], [11.154, 3.742, 15.517], [10.064, 4.337, 21.205], [9.854, 10.065, 24.608], [3.351, 6.569, 23.032], [0.823, 3.068, 23.219], [6.07, 10.068, 23.22], [5.302, 6.799, 20.083], [9.856, 3.066, 24.609], [8.604, 0.826, 17.764], [5.289, 2.862, 17.479], [5.757, 1.317, 25.04], [3.271, 3.239, 20.786], [8.564, 1.318, 24.973], [11.004, 1.316, 25.037], [7.905, 5.854, 17.197], [9.937, 8.213, 20.861], [8.567, 4.819, 24.986], [6.416, 4.624, 17.991], [7.187, 1.317, 23.508], [8.597, 3.074, 23.025], [8.891, 9.882, 20.895], [0.826, 6.568, 23.224], [11.008, 4.815, 25.039], [2.186, 1.37, 21.371], [1.94, 1.317, 23.515], [9.855, 6.564, 24.611], [2.834, 6.806, 18.949], [7.964, 6.458, 19.292], [7.19, 8.317, 23.507], [4.811, 9.39, 19.6], [3.364, 6.609, 20.754], [9.739, 2.07, 16.565], [2.574, 8.456, 21.268], [3.349, 3.063, 23.033], [9.174, 6.34, 20.91], [6.071, 3.068, 23.219], [8.599, 2.924, 20.915], [10.169, 10.434, 19.122], [2.302, 5.248, 14.377], [10.091, 3.463, 16.316], [10.822, 5.851, 19.754], [7.5, 2.759, 14.64], [4.294, 3.62, 19.105], [10.401, 7.383, 15.595], [3.89, 1.418, 17.358], [7.479, 8.607, 14.981], [9.888, 10.442, 12.232], [9.132, 4.366, 16.768], [9.988, 7.907, 14.33], [0.768, 4.668, 20.414], [9.368, 2.403, 19.187], [7.212, 1.179, 21.398], [2.506, 11.012, 19.109], [5.504, 5.213, 15.537], [11.083, 10.986, 15.065], [6.132, 1.771, 20.739], [0.626, 8.071, 18.428], [6.615, 2.797, 19.964], [6.86, 5.524, 15.482], [1.195, 7.278, 15.906], [9.349, 7.132, 16.463], [6.869, 1.715, 17.167], [3.858, 7.928, 16.976], [2.915, 11.036, 17.713], [4.537, 6.119, 15.398]]}, "run_times": ["melt and quench of 2 cells with the learned potential PET-MAD, 64 runs (171 atoms): 2,115 to 7,243 s each on 4 vCPUs (AMD EPYC, Intel Xeon).", "r²SCAN relaxation, 126 runs (171 atoms): 145 to 894 s each on 16 vCPUs (AMD EPYC, Intel Xeon).", "HSE06 single point, 4 runs (171 atoms): 556 to 896 s each on 16 vCPUs (AMD EPYC, Intel Xeon)."]}